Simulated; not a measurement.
{"formula": "MnFe2Pd5", "space_group": "Pbam", "property": "relaxed structure and formation energy", "method": {"name": "r²SCAN", "program": "dft", "known_error": "On magnetic metals in our tests, it missed measured formation enthalpies by 0.08 eV per atom and volumes by 2% on average. Its competing phases and elements may have used any of our builds. Put on one zero, their energies agreed within 0.13 meV per atom in nine of ten, but about one magnetic run in fifty ended in another state."}, "notes": ["A learned potential took the relaxation's first steps, and DFT finished it. No distortion of lower symmetry was looked for, except any that an order of spins or orbitals brings, so the crystal may be unstable against one.", "The hull is built from a list of measured and predicted phases of these elements, in the same method. Most of those were relaxed by a learned potential and then loosely by DFT, which in a few left the potential's cell as it was.", "In our tests the cohesive energies of 22 transition metals missed by 0.4 eV per atom on average, and a compound carries its elements' errors in proportion.", "The states at the Fermi level are averaged over about 0.1 eV.", "A label such as Pd1 counts that element's sites, in the structure's order.", "Our list of phases has no other structure of this formula, so none was compared.", "r²SCAN puts the magnetic metals Cr, Fe and Co too low in energy beside many of their compounds, so one that has been made can seem unstable, most of all where that element is among its competing phases. In our tests, the formation energies of CoSb, Co₂P, Zr₂Co, HfCo₂, FeGe, FeSi and Cr₃Si lay about 0.1 to 0.2 eV per atom above measured ones, but those of Pt's alloys with Cr or Fe (CrPt₃, FePt, FePt₃ and Fe₃Pt) lay about as far below.", "A non-collinear magnetic order, of which none was calculated, may be lower.", "r²SCAN can give a metal moments that are too large, or that the real one lacks, and can choose the wrong order."], "caution": "Some of these results are doubtful; see the notes after them.", "values": {"formation_energy_eV_per_atom": -0.224, "energy_above_hull_meV_per_atom": 37, "cohesive_energy_eV_per_atom": 4.36, "band_gap_eV": 0.0, "states_at_fermi_level_per_eV_per_atom": 0.4, "unenhanced_sommerfeld_coefficient_mJ_per_K2_per_mol_of_atoms": 0.93, "density_g_per_cm3": 10.06, "volume_Å3_per_atom": 14.41, "magnetic_order": "antiferromagnetic", "kind_of_order_is_decided_in_this_method": true, "net_moment_μB_per_formula_unit": 0.0, "dimensions_of_bonding": 3, "is_polar": false, "nearest_neighbours_Å": {"Mn–Pd": 2.61, "Fe–Pd": 2.66}, "neighbours": {"Mn": "8 Pd (6 at 2.61 and 2 at 2.69 Å) and 4 Fe at 2.95 Å [cuboctahedron]", "Fe": "10 Pd at 2.66 to 2.77 Å and 2 Mn at 2.95 Å [cuboctahedron]", "Pd1": "2 Mn at 2.69 Å, 4 Fe at 2.70 Å and 6 Pd (2 at 2.75 and 4 at 2.83 Å) [cuboctahedron]", "Pd2": "1 Mn at 2.61 Å, 4 Fe (2 at 2.66 and 2 at 2.77 Å) and 7 Pd at 2.70 to 2.82 Å [cuboctahedron]", "Pd3": "2 Mn at 2.61 Å, 4 Fe at 2.66 to 2.74 Å and 6 Pd (2 at 2.81, 2 at 2.82 and 2 at 2.83 Å) [cuboctahedron]"}, "shortest_distances_of_other_pairs_Å": {"Fe–Fe": 3.6}, "lowest_mixture_of_other_formulas": [{"formula": "FePd2", "space_group": "I4/mmm", "share_of_atoms": 0.525, "formation_energy_eV_per_atom": -0.161, "structure_is_from": "Alexandria"}, {"formula": "MnPd2", "space_group": "Pnma", "share_of_atoms": 0.375, "formation_energy_eV_per_atom": -0.454, "structure_is_from": "the Materials Project"}, {"formula": "Fe3Pd", "space_group": "P4/nmm", "share_of_atoms": 0.1, "formation_energy_eV_per_atom": -0.07, "structure_is_from": "our own calculations"}], "energy_above_that_mixture_meV_per_atom": 37}, "structure": {"cell": {"a": 5.384, "b": 10.66, "c": 4.018}, "sites": [["Mn", "2a", 0, 0, 0], ["Fe", "4h", 0.2013, 0.3652, 0.5], ["Pd", "2c", 0, 0.5, 0], ["Pd", "4g", 0.0582, 0.7567, 0], ["Pd", "4h", 0.209, 0.115, 0.5]], "relaxed_in": "r²SCAN", "before_relaxation": {"source": "a calculated one from the Alexandria database", "space_group": "Pbam", "cell": {"a": 5.446, "b": 10.843, "c": 3.983}, "sites": [["Mn", "2a", 0, 0, 0], ["Fe", "4h", 0.2113, 0.3663, 0.5], ["Pd", "2c", 0, 0.5, 0], ["Pd", "4g", 0.0441, 0.7558, 0], ["Pd", "4h", 0.2173, 0.1162, 0.5]]}}, "notes_on_the_results": {"notes": ["The formation energy is relative to antiferromagnetic δ-Mn (lower in r²SCAN than its usual form), ferromagnetic bcc Fe and fcc Pd (ferromagnetic in r²SCAN, unlike the real metal; the moments lower that metal by about 10 meV per Pd atom).", "In its magnetic order, a distortion shifts atoms by up to 0.02 Å, which is averaged out in the structure that is given."]}, "run_times": {"relaxation_and_ground_state": ["The learned potential PET-OMat, first guess at the structure, which DFT may not use (16 atoms): 8 s on 4 vCPUs (Intel Xeon).", "r²SCAN single point (16 atoms, 48 k-points, spin-polarised): 39 s on 4 vCPUs (Intel Xeon).", "r²SCAN single point, 36 runs (spin-polarised): from 10 s (16 atoms, 140 k-points, light settings) to 4.3 min (32 atoms, 240 k-points) on 16 vCPUs (Intel Xeon), summing to 36 min.", "r²SCAN relaxation, 5 runs (spin-polarised): from 33 s (16 atoms, 378 k-points, 4 steps) to 2.4 min (32 atoms, 96 k-points, 5 steps) on 16 vCPUs (Intel Xeon), summing to 7.1 min.", "r²SCAN single point with band energies (32 atoms, 200 k-points, bands at 108 k-points, spin-polarised): 5.4 min on 16 vCPUs (Intel Xeon).", "Together these used 13 vCPU-hours."]}}